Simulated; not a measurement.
{"formula": "EuC10", "space_group": "Im-3", "property": "relaxed structure and formation energy", "method": {"name": "r²SCAN", "program": "dft", "known_error": "On alloys and other crystals with few anions or none in our tests, it missed measured formation enthalpies by 0.05 eV per atom and volumes by 1.5% on average. Its competing phases and elements may have used any of our builds. Put on one zero, their energies agreed within 0.13 meV per atom in nine of ten, but about one magnetic run in fifty ended in another state."}, "notes": ["The hull is built from a list of measured and predicted phases of these elements, in the same method. Most of those were relaxed by a learned potential and then loosely by DFT, which in a few left the potential's cell as it was.", "A label such as C1 counts that element's sites, in the structure's order.", "Our list of phases has no other structure of this formula, so none was compared.", "r²SCAN puts Eu's filled 4f levels too high, which narrows the gap of a compound of divalent Eu or closes it, and its volume can be 5% too small.", "r²SCAN can choose the wrong magnetic order in a metal."], "caution": "Some of these results are doubtful; see the notes after them.", "values": {"formation_energy_eV_per_atom": 0.186, "energy_above_hull_meV_per_atom": 255, "cohesive_energy_eV_per_atom": 6.93, "band_gap_eV": 0.0, "states_at_fermi_level_per_eV_per_atom": 0.05, "unenhanced_sommerfeld_coefficient_mJ_per_K2_per_mol_of_atoms": 0.12, "density_g_per_cm3": 4.16, "volume_Å3_per_atom": 9.86, "magnetic_order": "ferromagnetic", "kind_of_order_is_decided_in_this_method": false, "net_moment_μB_per_formula_unit": 6.97, "dimensions_of_bonding": 3, "is_polar": false, "nearest_neighbours_Å": {"C–C": 1.42, "Eu–C": 2.97}, "neighbours": {"Eu": "22 C at 2.97 to 3.25 Å", "C1": "3 C at 1.44 Å and 3 Eu (1 at 2.97 and 2 at 3.25 Å)", "C2": "3 C (1 at 1.42 and 2 at 1.44 Å) and 2 Eu at 2.97 and 3.24 Å", "C3": "3 C at 1.44 Å and 2 Eu at 3.07 and 3.10 Å"}, "shortest_distances_of_other_pairs_Å": {"Eu–Eu": 3.87}, "lowest_mixture_of_other_formulas": [{"formula": "EuC6", "space_group": "P6_3/mmc", "share_of_atoms": 0.636, "formation_energy_eV_per_atom": -0.109, "structure_is_from": "the Materials Project"}, {"formula": "C", "share_of_atoms": 0.364}], "energy_above_that_mixture_meV_per_atom": 255}, "measured": ["Measured at an unlisted temperature: a = 10.949 Å (Molecular Crystals and Liquid Crystals 340, 565, 2000; COD 1526189). The relaxed volume is 0.8% smaller. In the measured cell, the relaxed fractional coordinates put every atom within 0.06 Å of its measured place.", "Measured: volume 9.89 Å³/atom (diffraction).", "Measured: volume 9.94 Å³/atom (diffraction).", "Measured: volume 10.00 Å³/atom (diffraction)."], "structure": {"cell": {"a": 10.919}, "sites": [["Eu", "12e", 0.2288, 0, 0.5], ["C", "24g", 0, 0.0661, 0.321], ["C", "48h", 0.0652, 0.2366, 0.2122], ["C", "48h", 0.1068, 0.1316, 0.2801]], "relaxed_in": "r²SCAN", "before_relaxation": {"source": "a measured one from the Crystallography Open Database", "space_group": "Im-3", "cell": {"a": 10.949}, "sites": [["Eu", "12e", 0.2237, 0, 0.5], ["C", "24g", 0, 0.0639, 0.3178], ["C", "48h", 0.0662, 0.2373, 0.2106], ["C", "48h", 0.1072, 0.1302, 0.2769]]}}, "notes_on_the_results": {"notes": ["DFT reaches this structure both by itself and after a learned potential has taken the relaxation's first steps. No distortion of lower symmetry was looked for, except any that an order of spins or orbitals brings, so the crystal may be unstable against one.", "The states at the Fermi level are averaged over about 0.1 eV. Its bands overlap so little that this average may be what gives it most of them, so they and the Sommerfeld coefficient are only rough.", "Through its 22 C, Eu shares faces with 5 Eu.", "The formation energy is relative to distorted bcc Eu (antiferromagnetic in r²SCAN) and graphite.", "The relaxed crystal is itself among the listed phases, one from the Materials Project, and the Materials Project or the COD lists a sample in its space group.", "The magnetic order is undecided, since the lowest states are too close to rank with confidence.", "It has no gap, as the valence and conduction bands overlap, by at least 0.15 eV."]}, "run_times": {"relaxation_and_ground_state": ["The learned potential PET-OMat, first guess at the structure, which DFT may not use (66 atoms): 10 s on 4 vCPUs (AMD EPYC).", "r²SCAN single point, 14 runs (spin-polarised): from 8 s (66 atoms, 4×4×4 k-mesh, light settings) to 3.8 min (132 atoms, 32 k-points, light settings) on 16 vCPUs, summing to 16 min.", "r²SCAN relaxation, 2 runs (66 atoms, spin-polarised): 35 s (3×3×3 k-mesh, 6 steps) and 74 s (4×4×4 k-mesh, 7 steps) on 16 vCPUs (Intel Xeon).", "r²SCAN single point with band energies, 2 runs (66 atoms, 6×6×6 k-mesh, spin-polarised): 66 s (bands at 33 k-points) and 76 s (bands at 38 k-points) on 16 vCPUs (Intel Xeon).", "Together these used 5.4 vCPU-hours."]}}